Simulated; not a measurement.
{"formula": "Sr3In2O6", "space_group": "I4/mmm", "property": "electronic permittivity and Born charges", "method": {"name": "HSE06 perturbation theory, with the ions held, on the structure from r²SCAN", "program": "dft", "known_error": "In our tests of HSE06 on 19 crystals without moments, the electronic permittivity was typically 2% from the measured one, and at worst 35% too low."}, "notes": ["Those differ slightly, which adds to the error of any difference between the runs, and can by itself fail a check.", "The indices and the reflectance, at normal incidence, hold well below the gap and above the vibrations, and the polarisability is by Clausius and Mossotti's relation. A single permittivity is a mean over directions, and the single index and the reflectance follow from the mean electronic permittivity. The principal indices are listed lowest first, and the birefringence is their spread.", "Tensors have x along a and y in the plane of a and b, and a Born tensor is that of the atom at its site's listed position, with a row for each direction of the field. An element's sites are numbered in the structure's order.", "The remaining notes are on the crystal's structure and ground state.", "The gap of an oxide of Zn, Cd, In or tetravalent Sn in r²SCAN is often half the real one."], "caution": "Some of these results are doubtful; see the notes after them.", "values": {"electronic_permittivity": 3.67, "refractive_index": 1.92, "principal_refractive_indices": [1.876, 1.936, 1.936], "birefringence": 0.06, "reflectance_below_the_gap": 0.099, "electronic_polarisability_Å3_per_formula_unit": 19.4, "electronic_permittivity_tensor": [[3.75, 0, 0], [0, 3.75, 0], [0, 0, 3.52]], "born_charges_e": [{"site": "Sr1", "mean": 2.47, "tensor": [[2.22, 0, 0], [0, 2.22, 0], [0, 0, 2.96]]}, {"site": "Sr2", "mean": 2.44, "tensor": [[2.3, 0, 0], [0, 2.3, 0], [0, 0, 2.71]]}, {"site": "In", "mean": 3.04, "tensor": [[3.45, 0, 0], [0, 3.45, 0], [0, 0, 2.22]]}, {"site": "O1", "mean": -2.2, "tensor": [[-1.93, 0, 0], [0, -1.93, 0], [0, 0, -2.76]]}, {"site": "O2", "mean": -2.26, "tensor": [[-2.95, 0, 0], [0, -1.99, 0], [0, 0, -1.82]]}]}, "structure": {"cell": {"a": 4.12, "c": 20.378}, "sites": [["Sr", "2a", 0, 0, 0], ["Sr", "4e", 0, 0, 0.1828], ["In", "4e", 0, 0, 0.3997], ["O", "4e", 0, 0, 0.2984], ["O", "8g", 0, 0.5, 0.0806]], "relaxed_in": "r²SCAN", "starting_structure": "a calculated one from the Open Quantum Materials Database"}, "ground_state": {"method": "r²SCAN", "program": "dft", "energy_above_hull_meV_per_atom": 81, "magnetic_order": "none"}, "notes_on_the_results": {"notes": ["The field's k-mesh was a little too coarse. So HSE06's response is corrected by two thirds of the change that r²SCAN shows from that mesh to a converged one, since HSE06's electronic permittivity changed by about that share in our tests. Uncorrected, the mean electronic permittivity is 3.62.", "Where the gap without exact exchange is narrow or closed, as it is here, HSE06's electronic permittivity can be far off.", "The structure's stability wasn't tested in HSE06. In r²SCAN a vibration at Γ is imaginary, at 50i cm⁻¹."]}, "run_times": {"this_property": ["HSE06 single point (11 atoms, 25 k-points): 9 s on 16 vCPUs (AMD EPYC).", "HSE06 DFPT permittivity and Born charges with their ground state (11 atoms, 25 k-points): 5.2 min on 16 vCPUs (AMD EPYC).", "r²SCAN DFPT permittivity and Born charges with their ground state (11 atoms, 25 k-points): 44 s on 4 vCPUs (AMD EPYC).", "r²SCAN DFPT permittivity and Born charges with their ground state (11 atoms, 100 k-points, further k-points of its own for the field's response): 28 s on 4 vCPUs (Intel Xeon Platinum 8488C).", "Together these used 90 vCPU-minutes."]}}